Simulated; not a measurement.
{"step": "BHN(C(CH3)(NCH3))(CH3)* → Me-amd* + BH*", "abbreviations": {"Me-amd": "N,N'-dimethylacetamidinate, C4H9N2"}, "face": "Cu(111)", "about": "Part of a network of reactions for the thermal atomic layer deposition of Cu on itself. The slab was cut from the crystal at rev-vdW-DF2's lattice (a = 3.608 Å), and is 6.2 Å thick, with its lowest 50% of atoms held. In rev-vdW-DF2's tests of this slab with Cl, CO and an adatom, a finer k-mesh than the energies' moved an energy of adsorption by up to 0.02 eV (1.4%), a wider cell (where the site was the same) by 0.03 eV (2.2%), and more held layers by 0.04 eV (3.0%), where the percentages are of those energies' mean size.", "method": "Plane-wave PAW DFT in our DFT code. rev-vdW-DF2 made the structures and vibrations, from starts that learned potentials proposed, and r²SCAN+rVV10, optB88-vdW and RPBE are single points on those structures. optB88-vdW is close kin to rev-vdW-DF2, so their agreement shows little, and RPBE has no dispersion, so it binds large fragments too weakly. A star marks what is adsorbed. Each fragment is alone in its cell on a clean face, where a film that grows is crowded and rough. Energies are electronic, with no zero-point energy unless they say so. The slab is Cu64, with its lowest 32 atoms held, in a cell of 0.90 nm² by 25 Å, with a dipole correction. Its k-mesh is 2×2 shifted for structures and 4×4 shifted for energies, which are extrapolated from a Gaussian smearing of 0.2 eV. Each energy had a search for lower electronic states. rev-vdW-DF2's also tested for a magnet, and the other methods have spin only where it found one. Wavenumbers are with the slab held still, so by the reduced mass the stretch of a bond to one of its atoms is too low, by up to about half where that atom is much the lighter. Reactants and products are each at their lowest found, and apart, from runs that aren't among those timed here. Atoms count as bonded within 1.22 times the sum of their covalent radii plus 0.1 Å, and hollows of different stacking aren't told apart.", "search": "The learned potential PET-MAD began 18 scans and 40 guesses with the bonds half made, and refined the lowest, which it also tried at 24 other places. Another learned potential climbed from 32 copies of the lowest tops. DFT tried 3 of the lowest paths, and a lower one may exist. Moves between sites and conformers are taken to be faster than the step. One calculator jumped between all these structures, which is the likely cause of any warning on its trajectory's energy.", "known_errors": ["Against 15 barriers of small molecules on Ru, Rh, Ir and NiAl, derived from measurements (three are those of functionals that match molecular beams, one of them RPBE), the mean absolute error was 0.41 eV (46% of the mean size) in rev-vdW-DF2, 0.50 (55%) in r²SCAN+rVV10, 0.35 (39%) in optB88-vdW and 0.16 (18%) in RPBE. On average rev-vdW-DF2 put the 7 from the gas 0.56 eV (77%) too low, the 5 splittings on the surface 0.29 eV (31%) too low and the 3 recombinations 0.28 eV (22%) too high. In rev-vdW-DF2, 29 differences between them of over 0.2 eV (0.87 on average) were 58% off, and 86% had the right sign. So rev-vdW-DF2 missed our pass mark (0.2 eV and 25%, with differences under 50% off and 85% right in sign). RPBE met it. Trends between faces are barely tested. No measured case had a halogen, a precursor or a large ligand, or was on Mo or a silicide.", "A random 162 steps were searched again on PET-MAD alone, about three times as hard and from another seed. In rev-vdW-DF2 its top was over 0.1 eV lower (about 14% of a typical barrier) in 24, and that much higher in 11. Only 10 of the lower ones were converged saddles that lead to the products, and those were at most 0.5 eV lower.", "As a test of the program alone, VASP made r²SCAN+rVV10 single points on the same structures for 1099 steps of smaller fragments without spin. Its barriers differed from our DFT code's by a mean 0.004 eV (0.6% of their mean size), and by at most 0.03."], "outcome": "The top is a saddle that was converged on DFT's forces, with a negative curvature along its mode. DFT relaxations from its two sides gave the structures before and after it. Those could stop at 0.05 eV/Å, so either may be a shelf and no true minimum.", "top_above_the_reactants_eV": {"rev-vdW-DF2": 1.13, "r²SCAN+rVV10": 1.11, "optB88-vdW": 1.09, "RPBE": 1.3, "range": "0.21 eV, 18% of their mean size (0.04 eV without RPBE)"}, "reaction_energy_eV": {"rev-vdW-DF2": 0.93, "r²SCAN+rVV10": 0.87, "optB88-vdW": 0.88, "RPBE": 0.97, "range": "0.10 eV, 11% of their mean size (0.06 eV without RPBE)", "signs": "agree"}, "rates": {"about": "By transition-state theory, at kT/h over the highest in free energy of the top and the two sides, with no tunnelling, diffusion or count of equivalent paths. Where two fragments meet, a constant is per site, and is to be multiplied by both coverages. The adsorbate's atoms vibrate harmonically on a rigid slab, with imaginary modes and those under 50 cm⁻¹ raised to that, which understates the entropy of what is loosely bound.", "°C": [200, 300, 400], "forward": {"rev-vdW-DF2_zero_point_change_to_the_top_eV": -0.08, "rev-vdW-DF2_prefactor_over_the_top_at_300_°C_per_s": "7.1e+12", "log10_rate_constant_per_s": {"rev-vdW-DF2": [1.6, 3.6, 5.1], "r²SCAN+rVV10": [1.8, 3.8, 5.2], "optB88-vdW": [2.0, 4.0, 5.3], "RPBE": [-0.2, 2.1, 3.8], "range": [2.2, 1.9, 1.5], "range_without_RPBE": [0.4, 0.4, 0.2]}}, "backward": {"rev-vdW-DF2_zero_point_change_to_the_top_eV": 0.01, "rev-vdW-DF2_prefactor_over_the_top_at_300_°C_per_s": "1.2e+12", "log10_rate_constant_per_s": {"rev-vdW-DF2": [9.8, 10.2, 10.5], "r²SCAN+rVV10": [9.4, 9.8, 10.2], "optB88-vdW": [9.7, 10.1, 10.4], "RPBE": [8.4, 9.1, 9.5], "range": [1.4, 1.1, 1.0], "range_without_RPBE": [0.4, 0.4, 0.3]}}}, "in_rev-vdW-DF2": {"apart": {"BHN(C(CH3)(NCH3))(CH3)*": "B to 3 Cu; H to 1 Cu; N to 1 Cu", "BH*": "B to 3 Cu", "Me-amd*": "N to 1 Cu (×2)"}, "along_the_path": {"before": {"eV_against_the_top_on_the_structures_mesh": -1.11, "parting_B1–N3_Å": 1.47, "bonded": "B to 3 Cu; H to 1 Cu; N to 1 Cu"}, "top": {"eV_against_the_top_on_the_structures_mesh": 0.0, "parting_B1–N3_Å": 2.44, "bonded": "B to 3 Cu; N to 1 Cu (×2)"}, "after": {"eV_against_the_top_on_the_structures_mesh": -0.09, "parting_B1–N3_Å": 3.16, "bonded": "B to 3 Cu; N to 2 Cu; N to 1 Cu"}}, "at_the_top": {"bonds_to_the_slab_Å": {"B1–Cu(s)": [1.99, 2.01, 2.12], "N3–Cu(s)": [1.99], "N13–Cu(s)": [1.98]}, "own_bonds_Å": {"B1–H2": 1.2, "N3–C4": 1.46, "N3–C8": 1.35, "C8–C9": 1.51, "C8–N13": 1.33, "N13–C14": 1.46}, "bader_charge_e": -0.41, "bader_charges_e": {"B1": 0.6, "N3": -1.08, "C4": 0.33, "C8": 1.02, "C9": 0.01, "N13": -1.11, "C14": 0.33}, "work_function_eV": {"clean": 5.02, "with_it": 3.82}, "d_band_centre_of_the_bonded_atoms_when_clean_eV": -2.44, "largest_move_of_a_slab_atom_Å": 0.26, "wavenumbers_cm-1": "51i 40 80 87 89 171 185 192 213 227 230 270 334 350 425 485 491 522 556 603 746 807 957 1001 1023 1068 1082 1100 1126 1139 1343 1358 1376 1401 1408 1425 1430 1433 1440 1461 1493 2553 2880 2892 2938 2947 2951 2958 2972 3027 3063", "structure_Å": "B1 0.00 0.00 1.43; H2 0.19 -0.07 2.62; N3 -1.89 1.37 2.15; C4 -2.73 0.46 2.93; H5 -2.25 0.13 3.86; H6 -2.93 -0.44 2.33; H7 -3.71 0.91 3.17; C8 -1.35 2.44 2.77; C9 -1.70 2.69 4.22; H10 -2.73 2.39 4.44; H11 -1.58 3.74 4.49; H12 -1.04 2.10 4.88; N13 -0.53 3.25 2.13; C14 0.14 4.31 2.88; H15 0.58 3.94 3.82; H16 -0.54 5.15 3.11; H17 0.96 4.71 2.26; Cu(s) -0.28 -1.35 0.00; Cu(s) -1.52 0.89 0.25; Cu(s) 1.07 0.91 0.00; Cu(s) -0.25 3.15 0.16"}}, "run_times": ["a search for a fragment's poses with the learned potential PET-MAD (81 atoms): 893 s on 16 vCPUs (AMD EPYC).", "a search for a step's saddles with the learned potential PET-MAD (81 atoms): 988 s on 16 vCPUs (AMD EPYC).", "rev-vdW-DF2 search for a saddle and its ends in our DFT code, with the learned potential PET-MAD choosing the steps (81 atoms): 1,528 s on 16 vCPUs (Intel Xeon).", "rev-vdW-DF2 relaxation of a slab in our DFT code (64 atoms): 33 s on 16 vCPUs (AMD EPYC).", "rev-vdW-DF2 single point on a slab in our DFT code, with a search for lower electronic states, 3 runs (64 to 81 atoms): 22 to 549 s each on 16 vCPUs (AMD EPYC, Intel Xeon).", "r²SCAN+rVV10 single point on a slab in our DFT code, with a search for lower electronic states, 2 runs (64 to 81 atoms): 210 to 713 s each on 16 vCPUs (AMD EPYC, Intel Xeon).", "optB88-vdW single point on a slab in our DFT code, with a search for lower electronic states, 2 runs (64 to 81 atoms): 73 to 76 s each on 16 vCPUs (AMD EPYC, Intel Xeon).", "RPBE single point on a slab in our DFT code, with a search for lower electronic states, 2 runs (64 to 81 atoms): 50 to 176 s each on 16 vCPUs (AMD EPYC, Intel Xeon).", "searches for saddles and their ends with a learned potential, and not DFT (81 atoms): 22 s on one shared H100.", "rev-vdW-DF2 force constants of an adsorbate by finite differences in our DFT code, 3 runs (81 atoms): 488 to 1,976 s each on 16 vCPUs (AMD EPYC, Intel Xeon)."]}